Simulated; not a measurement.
{"formula": "AgCuAl2O4", "space_group": "P-6m2", "property": "vacancy", "of": {"defect": "O vacancy", "site": ["O", "2g", 0, 0, 0.1794], "charge": 0}, "method": {"name": "r²SCAN supercell, relaxed in a fixed cell", "program": "dft", "known_error": "In 25 pure metals the vacancy's energy was 0.3 eV from the measured one on average and up to 1.1 eV off, and O's in twelve oxides 0.8 eV and up to 1.9; no alloy or metallic compound was checked, and of magnetic compounds only two oxides, whose O vacancies were 0.3 and 0.9 eV too high."}, "notes": ["It is in a supercell of 128 atoms that repeats every 11.5 Å.", "In the compound the chemical potential of O is at most its element's, and wherever it is lower, the vacancy costs less by as much.", "Only the neutral defect was calculated, though in a crystal with a gap a charged one may cost less.", "An element's sites are numbered in the order in which the structure lists them.", "The remaining notes are on the crystal's structure and ground state.", "r²SCAN binds monovalent Cu in oxides too weakly against divalent Cu and the metal, by about 0.1 eV for each Cu atom in our test against measurement. So it makes Cu₂O unstable against CuO and Cu, though the real one is stable.", "r²SCAN puts Cu's and Ag's filled d levels too high, so such a compound's gap is typically 0.8 to 1.5 eV too narrow, and can close."], "values": {"formation_energy_with_its_atom_put_in_its_element_eV": 5.2, "the_same_with_no_atom_moved_eV": 5.93, "element_as": "O₂ molecules", "change_of_net_moment_muB": 0.0}, "structure": {"cell": {"a": 2.864, "c": 11.775}, "sites": [["Ag", "1a", 0, 0, 0], ["Cu", "1d", "1/3", "2/3", 0.5], ["Al", "2i", "2/3", "1/3", 0.2606], ["O", "2g", 0, 0, 0.1794], ["O", "2h", "1/3", "2/3", 0.3421]], "relaxed_in": "r²SCAN", "starting_structure": "a calculated one from the Open Quantum Materials Database"}, "ground_state": {"method": "r²SCAN", "program": "dft", "energy_above_hull_meV_per_atom": 27, "magnetic_order": "none"}, "notes_on_the_results": {"notes": ["Of the sites that DFT relaxed, the cheapest is O1.", "Relaxing moves the nearest atoms: 3 Al by 0.09 Å outwards; 1 Ag by 0.61 Å inwards. The distances that shorten by 0.4 Å or more, to under 3.6 Å, are 3 Ag–Al from 3.49 to 3.03 Å.", "The crystal's gap in r²SCAN is 1.26 eV, and the vacancy leaves no level deep in it, and no free electrons or holes. Its filled levels lie in the valence band or near it, so any electrons that it frees lie that low, which doesn't rule out a deep donor.", "A learned potential (PET-OMat) gave DFT its first guesses, and found no other low minimum by pushing the atoms around this vacancy. From the undistorted crystal, DFT reached the same energy. Also relaxed: O2, 0.77 eV higher (its largest move is Cu's 0.32 Å)."]}, "run_times": {"this_property": ["The learned potential PET-OMat, relaxations of a supercell with a vacancy (127 atoms, 2 defect positions): 61 s on 16 vCPUs (AMD EPYC).", "r²SCAN relaxation in a fixed cell, 5 runs (2×2×2 k-mesh): from 35 s (127 atoms, 6 steps) to 53 s (127 atoms, 9 steps) on 16 vCPUs (AMD EPYC), summing to 3.5 min.", "r²SCAN single point, 11 runs (127 atoms): from 25 s (2×2×2 k-mesh) to 71 s (3×3×3 k-mesh) on 16 vCPUs (AMD EPYC), summing to 7.6 min.", "r²SCAN single point, 2 runs (8 atoms): 6 s (128 k-points) and 7 s (432 k-points) on 4 vCPUs (AMD EPYC).", "Together these used 3.2 vCPU-hours.", "Its runs, timed or not, include those on the perfect crystal, but not any shared ones behind its element's energy."]}}